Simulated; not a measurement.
{"formula": "TaNi2Te2", "space_group": "Pnma", "property": "vacancy", "of": {"defect": "Te vacancy", "site": ["Te", "4c", 0.0928, 0.25, 0.8917], "charge": 0}, "method": {"name": "r²SCAN+rVV10 supercell, relaxed in a fixed cell", "program": "dft", "known_error": "In 25 pure metals the vacancy's energy was 0.3 eV from the measured one on average and up to 1.1 eV off; no alloy or metallic compound was checked, and of magnetic compounds only two oxides, whose O vacancies were 0.3 and 0.9 eV too high."}, "notes": ["It is in a supercell of 80 atoms that repeats every 9.6 Å.", "In the compound the chemical potential of Te is at most its element's, and wherever it is lower, the vacancy costs less by as much.", "An element's sites are numbered in the order in which the structure lists them.", "The values leave out spin–orbit coupling."], "values": {"formation_energy_with_its_atom_put_in_its_element_eV": 2.21, "the_same_with_no_atom_moved_eV": 2.55, "element_as": "trigonal Te (space group P3_121)", "change_of_net_moment_muB": 0.0}, "structure": {"cell": {"a": 6.403, "b": 3.565, "c": 17.32}, "sites": [["Ni", "4c", 0.0997, 0.25, 0.1851], ["Ni", "4c", 0.2098, 0.25, 0.3166], ["Ta", "4c", 0.0963, 0.25, 0.7239], ["Te", "4c", 0.0928, 0.25, 0.8917], ["Te", "4c", 0.4034, 0.25, 0.0938]], "relaxed_in": "r²SCAN+rVV10", "starting_structure": "a measured one from the Crystallography Open Database"}, "ground_state": {"method": "r²SCAN+rVV10", "program": "dft", "energy_above_hull_meV_per_atom": 3, "magnetic_order": "none"}, "notes_on_the_results": {"notes": ["Of the sites that DFT relaxed, the cheapest is Te1.", "Relaxing moves the nearest atoms: 4 Ni by 0.13 Å inwards on average; 1 Ta by 0.02 Å outwards.", "A learned potential (PET-OMat) gave DFT its first guesses, and found no other low minimum by pushing the atoms around this vacancy. Also relaxed: Te2, 0.07 eV higher (its largest move is Te's 0.22 Å)."]}, "run_times": {"this_property": ["The learned potential PET-OMat, relaxations of a supercell with a vacancy (79 atoms, 2 defect positions): 37 s on 16 vCPUs (AMD EPYC).", "r²SCAN+rVV10 relaxation in a fixed cell, 3 runs (16 k-points): from 1.9 min (80 atoms, 5 steps) to 2.2 min (79 atoms, 6 steps) on 16 vCPUs (AMD EPYC), summing to 6.2 min.", "r²SCAN+rVV10 single point, 9 runs: from 31 s (20 atoms, 384 k-points) to 4.7 min (79 atoms, 96 k-points) on 16 vCPUs (AMD EPYC), summing to 23 min.", "r²SCAN+rVV10 single point (20 atoms, 64 k-points): 29 s on 4 vCPUs (AMD EPYC).", "Together these used 7.9 vCPU-hours.", "Its runs, timed or not, include those on the perfect crystal, but not any shared ones behind its element's energy."]}}